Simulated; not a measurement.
{"material": "amorphous Ge₃₄S₅₅Te₁₁", "family": "infrared chalcogenide glasses", "design": {"base": "S", "second": "Ge", "second_percent": 34, "third": "Te", "third_percent": 11, "fourth": null, "fourth_percent": 0}, "nominal_atomic_percent": {"Ge": 34.0, "S": 55.0, "Te": 11.0}, "method": "One cell of this glass, which learned potentials quenched from the melt and DFT then relaxed. One cell's values scatter about the glass's. The melts were cooled under a load, which was chosen to bring six trial glasses near their measured densities. So fast a quench leaves more disorder than a real glass has, and the composition may really crystallise or unmix. VASP then calculated the cells in r²SCAN+rVV10 at one k-point, without spin. A cell counts as relaxed if no force is over 0.15 eV/Å. A learned potential proposes how the ions follow a strain or a field, and directions in which it slides are pinned. That can leave one cell's modulus a fifth too high. The moduli are Voigt's averages, an upper bound. Neighbours are counted within 0.4 Å of the sum of their covalent radii but not across four-membered rings, and their means are over the atoms. The mean bond length averages each kind of bond's median. The formation energy is from the elements' crystals and molecules, whose runs had their own cutoff and k-meshes, with no correction. The electrons' responses are plain r²SCAN's. The spectrum is of independent electrons on a finer mesh, with the empty bands raised by HSE06's shift. Tauc's line is fitted where α is 100,000 to 400,000 per cm. The index is at 1550 nm, from that spectrum alone. The index leaves out the defects' absorption, below the Tauc gap or under 0.25 eV in r²SCAN. A nearly gapless cell's index can be a fifth from the others'.", "check_against_measurements": {"summary": "Against measurements on chalcogenide films and glasses, this method's mean error, and its root-mean-square error in a change, were: density 3% low and 4% (32 cases, and 1 with no value); Young's modulus 14% low and 20% (32 cases); index 7% high and 11% (18 cases); dielectric constant κ 4% high and 24% (8 cases, and 2 with no value); Tauc gap 22% low and 29% (27 cases). Over amorphous materials of all sorts, they were 1% high and 2% for 50 bond lengths, and 1% high and 13% for 53 coordination numbers. Between like materials the Tauc gap did no better than predicting no change. There were too few cases to judge dielectric constant κ. No formation energy or thermal conductivity was compared.", "properties": {"density": {"bar": "met", "least_change_taken_as_resolved": "10%"}, "Young's modulus": {"bar": "missed, with an error in a change of 20%, against a bar of 13% and 44% for predicting no change", "least_change_taken_as_resolved": "22%"}, "refractive index": {"bar": "missed, with an error in a change of 11%, against a bar of 3.5% and 22% for predicting no change", "least_change_taken_as_resolved": "13%"}, "mean bond length": {"bar": "missed, with an error in a change of 2.7% among films, against a bar of 2% and 22% for predicting no change", "least_change_taken_as_resolved": "4%"}, "mean coordination number": {"bar": "missed, with an error in a change of 13% (15% among films), against a bar of 10% and 69% for predicting no change", "least_change_taken_as_resolved": "17%"}}, "failed": {"Tauc gap, between like materials": "an error in a change of 29%, against a bar of 9% and 24% for predicting no change"}}, "atoms_in_the_cell": {"Ge": 34, "S": 55, "Te": 11}, "density_g_per_cm3": 3.215, "youngs_modulus_gpa": 15.614, "mean_coordination": 2.68, "mean_bond_length_angstrom": 2.303, "formation_energy_ev_per_atom": -0.236, "static_dielectric_constant": 8.006, "refractive_index": 2.323, "tauc_gap_ev": 1.715, "bulk_modulus_gpa": 11.926, "shear_modulus_gpa": 6.091, "electronic_dielectric_constant": 5.329, "hse06_gap_between_levels_at_gamma_ev": 1.336, "failures": [], "structure_from_the_learned_potential": {"cubic_cell_side_angstrom": 14.197, "positions_angstrom": {"Ge": [[11.367, 7.811, 0.517], [0.08, 0.324, 0.396], [11.896, 1.832, 2.961], [0.491, 3.511, 8.599], [4.907, 4.595, 0.443], [11.155, 7.156, 12.337], [4.274, 3.506, 3.57], [11.203, 3.021, 8.502], [10.368, 10.385, 10.716], [4.943, 6.335, 11.96], [5.775, 0.447, 8.035], [8.012, 7.976, 11.291], [6.026, 11.119, 7.155], [1.189, 12.421, 9.818], [9.855, 7.797, 3.862], [3.117, 7.533, 13.211], [12.153, 4.784, 2.985], [2.308, 12.607, 2.347], [9.106, 10.385, 13.887], [4.089, 12.311, 9.625], [12.754, 11.166, 8.29], [13.5, 0.356, 8.029], [8.393, 10.925, 4.773], [13.25, 8.662, 5.717], [8.67, 1.137, 13.884], [4.879, 3.258, 6.382], [0.1, 5.362, 13.323], [3.37, 1.449, 0.966], [2.185, 4.966, 10.538], [1.678, 9.702, 4.303], [8.957, 2.623, 11.4], [8.519, 13.305, 1.756], [6.467, 9.412, 4.167], [7.745, 3.372, 8.218]], "S": [[2.55, 12.777, 8.087], [5.591, 13.877, 10.091], [4.95, 2.445, 13.961], [12.458, 5.466, 11.941], [11.095, 10.032, 0.661], [8.24, 0.553, 11.79], [2.476, 2.823, 2.466], [6.342, 4.725, 7.175], [13.305, 3.074, 4.134], [1.942, 5.164, 8.304], [1.966, 0.893, 13.554], [11.054, 2.646, 10.681], [5.009, 9.632, 5.846], [2.246, 11.249, 0.578], [13.937, 14.101, 10.177], [2.945, 5.6, 0.348], [10.238, 13.988, 0.562], [2.553, 11.765, 4.391], [4.251, 4.425, 10.972], [5.402, 13.144, 6.395], [9.77, 6.901, 1.809], [10.263, 10.006, 3.988], [11.447, 1.045, 7.495], [9.372, 6.238, 11.399], [2.747, 12.07, 11.38], [0.835, 1.776, 7.24], [11.005, 12.031, 9.353], [9.646, 4.2, 7.476], [13.644, 9.866, 3.861], [3.389, 4.533, 5.347], [6.464, 5.552, 13.415], [9.498, 11.774, 12.242], [4.185, 1.996, 8.049], [1.431, 6.775, 11.666], [13.591, 12.654, 6.842], [7.762, 8.682, 13.423], [8.705, 9.345, 9.702], [7.075, 0.676, 1.183], [12.781, 4.536, 8.164], [7.816, 1.229, 7.611], [9.149, 3.268, 13.545], [7.36, 3.744, 10.36], [0.481, 13.923, 2.535], [6.124, 7.369, 10.347], [5.722, 4.788, 2.499], [11.795, 9.501, 7.191], [5.252, 10.481, 9.132], [0.121, 10.481, 9.698], [5.531, 2.004, 4.655], [7.738, 11.281, 1.248], [8.259, 10.95, 7.002], [13.433, 12.88, 13.33], [4.158, 13.82, 2.042], [11.998, 9.013, 11.321], [0.861, 3.169, 10.784]], "Te": [[13.834, 7.315, 1.073], [14.099, 10.807, 0.245], [1.458, 8.49, 6.589], [12.643, 2.289, 0.438], [11.891, 13.449, 3.625], [9.778, 3.23, 3.149], [3.067, 7.962, 2.946], [7.591, 7.203, 4.912], [9.115, 13.526, 4.316], [11.688, 6.518, 5.273], [5.052, 9.51, 1.966]]}}, "structure_relaxed_by_dft": {"cubic_cell_side_angstrom": 14.278, "positions_angstrom": {"Ge": [[11.414, 7.779, 0.556], [0.012, 0.267, 0.472], [11.772, 1.803, 3.003], [0.54, 3.535, 8.626], [4.952, 4.657, 0.48], [11.262, 7.129, 12.434], [4.212, 3.559, 3.614], [11.319, 3.118, 8.481], [10.446, 10.388, 10.797], [5.046, 6.328, 12.014], [5.797, 0.488, 8.092], [8.168, 7.905, 11.299], [6.068, 11.239, 7.261], [1.202, 12.57, 9.942], [9.955, 7.95, 3.945], [3.264, 7.643, 13.195], [11.958, 4.743, 3.047], [2.322, 12.773, 2.429], [9.23, 10.285, 13.96], [4.124, 12.467, 9.73], [12.83, 11.274, 8.412], [13.577, 0.387, 8.13], [8.385, 11.038, 4.81], [13.378, 8.832, 5.806], [8.778, 0.868, 13.634], [4.872, 3.286, 6.429], [0.225, 5.373, 13.474], [3.276, 1.564, 1.009], [2.226, 5.005, 10.586], [1.7, 9.89, 4.373], [9.126, 2.573, 11.298], [8.442, 13.213, 1.512], [6.492, 9.467, 4.274], [7.828, 3.37, 8.162]], "S": [[2.563, 12.92, 8.2], [5.667, 14.02, 10.169], [4.847, 2.523, 14.05], [12.672, 5.502, 12.096], [11.235, 10.017, 0.648], [8.756, 0.385, 11.457], [2.386, 2.98, 2.484], [6.411, 4.731, 7.136], [13.13, 3.078, 4.22], [2.005, 5.188, 8.338], [1.868, 0.94, 13.699], [11.201, 3.017, 10.689], [5.053, 9.713, 5.98], [2.343, 11.418, 0.656], [13.994, 14.231, 10.29], [3.097, 5.859, 0.451], [10.28, 13.926, 0.514], [2.606, 11.939, 4.48], [4.292, 4.442, 11.014], [5.332, 13.23, 6.504], [9.747, 7.046, 1.898], [10.315, 10.167, 4.084], [11.505, 1.055, 7.647], [9.546, 6.17, 11.383], [2.781, 12.228, 11.496], [0.829, 1.772, 7.276], [11.067, 12.098, 9.496], [9.726, 4.193, 7.378], [13.737, 10.043, 3.95], [3.393, 4.61, 5.418], [6.55, 5.489, 13.478], [9.488, 11.719, 12.329], [4.234, 2.07, 8.161], [1.55, 6.84, 11.722], [13.65, 12.764, 6.941], [7.982, 8.513, 13.473], [8.822, 9.324, 9.726], [6.966, 0.255, 0.522], [12.933, 4.591, 8.109], [7.821, 1.229, 7.521], [9.099, 3.061, 13.485], [7.452, 3.658, 10.323], [0.409, 13.95, 2.602], [6.26, 7.31, 10.379], [5.751, 4.763, 2.555], [11.906, 9.58, 7.317], [5.309, 10.626, 9.263], [0.135, 10.623, 9.831], [5.395, 1.982, 4.692], [7.871, 11.072, 1.3], [8.302, 11.174, 7.062], [13.56, 12.857, 13.456], [4.119, 14.086, 2.157], [12.081, 9.035, 11.444], [0.897, 3.194, 10.814]], "Te": [[13.848, 7.188, 1.186], [0.03, 10.858, 0.334], [1.495, 8.699, 6.689], [12.607, 2.199, 0.494], [11.645, 13.516, 3.696], [9.574, 3.08, 3.083], [2.985, 8.137, 2.922], [7.719, 7.299, 5.024], [8.869, 13.686, 4.106], [11.824, 6.686, 5.302], [5.109, 9.587, 2.061]]}}, "run_times": ["melt and quench on a learned NEP in LAMMPS, and an anneal on PET-MAD-S 1.6, 6 runs (100 atoms): 1,081 to 1,159 s each on 4 vCPUs (AMD EPYC).", "r²SCAN+rVV10 relaxation in VASP, 6 runs (100 atoms): 280 to 1,680 s each on 16 vCPUs (AMD EPYC).", "r²SCAN response to a field in VASP, 4 runs (100 atoms): 1,615 to 3,946 s each on 16 vCPUs (AMD EPYC).", "r²SCAN+rVV10 force constants in VASP, 4 runs (100 atoms): 460 to 725 s each on 16 vCPUs (AMD EPYC).", "r²SCAN+rVV10 elastic constants in VASP, 6 runs (100 atoms): 638 to 2,293 s each on 16 vCPUs (AMD EPYC, Intel Xeon).", "HSE06 levels in VASP, 4 runs (100 atoms): 131 to 314 s each on 16 vCPUs (AMD EPYC).", "r²SCAN optical spectrum in VASP, 4 runs (100 atoms): 540 to 1,828 s each on 16 vCPUs (AMD EPYC)."]}